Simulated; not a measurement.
{"material": "amorphous Ti₀.₉Nd₀.₁O₁.₉₅ on InGaAs₂", "family": "amorphous insulators on silicon, germanium and other cubic channels", "design": {"channel": "InGaAs2", "host": "Ti", "guest": "Nd", "share": 0.1, "nitrogen": 0}, "what": "one periodic stack of amorphous Ti₀.₉Nd₀.₁O₁.₉₅ and InGaAs₂(001), with two interfaces", "formula": "Ga24In24Nd4Ti40As40O98", "method": "A stack is periodic, with two abrupt interfaces on InGaAs₂(001), and has no native oxide, interlayer, hydrogen or fixed charge. Both of the channel's faces end in Ga and In. The insulator has just enough extra anions to take the electrons of the faces' cut bonds. The channel is an unstrained, ordered cell of eight atoms, and not a random alloy. The insulator was melted and quenched between the faces by the learned potential PET-MAD, with every mass set to 25 u, under restraints that keep the channel whole, its back bonds free of anions, the anions apart and the film unpolarised. Then r²SCAN relaxed it for up to about eight steps at one k-point, with the channel's inner planes held, and lined up the two sides by the potentials at their atoms. The insulator's edges are medians over 6 cells of the glass alone, which PET-MAD quenched and r²SCAN relaxed. They are from PBE0 with 1/ε∞ of exact exchange, in one snapshot of PET-MAD's zero-point and 300 K vibrations. The channel's edges are HSE06's at r²SCAN's lattice, with the valence edge raised as spin–orbit coupling raises r²SCAN's. The code is our DFT code, but for the channel's lattice and spin–orbit shift and the glass's ε∞, which are VASP's.", "check_against_measurements": {"summary": "This method failed its check, against internal photoemission from one group on 12 channels and photoemission from seven groups on silicon. Between channels, a change in the insulator's conduction edge over the channel's valence edge was 0.68 eV off (root mean square), where 0.5 was allowed and predicting no change gives 0.70. A change of insulator was 0.69 eV off for electrons, against 0.64, and 0.87 for holes, against 0.92. Without silica, both were about twice as far off as predicting no change. Against internal photoemission, the conduction edges of insulators other than silica lay 0.5 eV too low on silicon, on average, and 0.5 eV too high on germanium. Barriers for holes were 0.7 eV too high on average, and Al₂O₃'s and HfO₂'s on silicon 0.9 to 2.3 eV too high. Nine of the alloy channels weren't compared, SiGe among them. The channel's gap, which the barrier for electrons subtracts, is unchecked, as are the density, the permittivity and the bonds.", "properties": {}}, "known_limit": "Where our DFT code holds a lanthanide's 4f shell in the core, it uses pslibrary's PAW files with an added f projector. That projector was set by agreement with VASP, so a repeat in VASP isn't wholly independent.", "caveats": ["The potential feels no long-range field, and it sets where the ions near the interface end up, and so the interface's dipole. Melting eight pairs again in r²SCAN moved their mean barriers by up to 0.7 eV, and the standard errors leave that out.", "A stack has a gap if r²SCAN gives it over 0.3 eV at its one k-point. The others are averaged in, and the mean is unsound if they are the majority.", "The learned potential treated Nd as La. DFT has Nd with its 4f shell in the core, so the edges leave out any 4f levels.", "By our own rule, a cell is partly crystallised if its cations' strongest Bragg peak is over half a perfect crystal's. Glassy ones have 0.15 to 0.4 of it, and some lie between.", "The hybrid's gaps of these glasses can miss those of real films by about 2 eV either way. Silica's is 9.9 eV against a measured 8.9 (Afanas'ev and Stesmans, 2000)."], "this_stack": {"electron_barrier_ev": 1.551, "hole_barrier_ev": 2.465, "r2scan_gap_at_one_k_point_ev": 1.354}, "mean_of_all_stacks": {"electron_barrier_ev": 1.483, "hole_barrier_ev": 2.534, "percent_with_a_gap": 100.0}, "partly_crystallised": false, "strongest_bragg_peak_of_the_cations": 0.212, "mean_atom_of_the_channel_faces": {"bonds_to_insulator_anions": 2.312, "bonds_to_insulator_cations": 0.25, "bonds_along_the_face": 0.0, "share_with_under_four_bonds": 0.0}, "largest_force_left_ev_angstrom": 0.122, "quench_ps": 14.1, "structure_from_learned_potential": {"lattice_angstrom": [[11.782, 0.0, 0.0], [0.0, 11.782, 0.0], [0.0, 0.0, 30.654]], "sites_fractional": [["Ga", 0.0145, 0.0153, 0.4725], ["In", 0.3069, 0.2879, 0.4942], ["Ga", 0.9947, 0.4958, 0.4711], ["In", 0.2574, 0.7436, 0.4812], ["Ga", 0.4805, 0.9696, 0.4821], ["In", 0.767, 0.2647, 0.4821], ["Ga", 0.5189, 0.4972, 0.4754], ["In", 0.7314, 0.7366, 0.4887], ["As", 0.1289, 0.3655, 0.4363], ["As", 0.3884, 0.1292, 0.4393], ["As", 0.1176, 0.8667, 0.4334], ["As", 0.3897, 0.6196, 0.4323], ["As", 0.6225, 0.365, 0.4285], ["As", 0.8919, 0.1381, 0.4293], ["As", 0.6191, 0.872, 0.4345], ["As", 0.8849, 0.641, 0.4319], ["Ga", 0.0094, 0.2554, 0.383], ["In", 0.2523, 0.0038, 0.3873], ["Ga", 0.0008, 0.7529, 0.3829], ["In", 0.2487, 0.4972, 0.385], ["Ga", 0.4997, 0.2454, 0.3843], ["In", 0.7527, 0.0034, 0.386], ["Ga", 0.5023, 0.7513, 0.3847], ["In", 0.7545, 0.5049, 0.3849], ["As", 0.1151, 0.125, 0.3363], ["As", 0.385, 0.375, 0.3363], ["As", 0.1151, 0.625, 0.3363], ["As", 0.385, 0.875, 0.3363], ["As", 0.6151, 0.125, 0.3363], ["As", 0.885, 0.375, 0.3363], ["As", 0.6151, 0.625, 0.3363], ["As", 0.885, 0.875, 0.3363], ["Ga", 0.0, 0.0, 0.2883], ["In", 0.25, 0.25, 0.2883], ["Ga", 0.0, 0.5, 0.2883], ["In", 0.25, 0.75, 0.2883], ["Ga", 0.5, 0.0, 0.2883], ["In", 0.75, 0.25, 0.2883], ["Ga", 0.5, 0.5, 0.2883], ["In", 0.75, 0.75, 0.2883], ["As", 0.1151, 0.375, 0.2402], ["As", 0.385, 0.125, 0.2402], ["As", 0.1151, 0.875, 0.2402], ["As", 0.385, 0.625, 0.2402], ["As", 0.6151, 0.375, 0.2402], ["As", 0.885, 0.125, 0.2402], ["As", 0.6151, 0.875, 0.2402], ["As", 0.885, 0.625, 0.2402], ["Ga", 0.0, 0.25, 0.1922], ["In", 0.25, 0.0, 0.1922], ["Ga", 0.0, 0.75, 0.1922], ["In", 0.25, 0.5, 0.1922], ["Ga", 0.5, 0.25, 0.1922], ["In", 0.75, 0.0, 0.1922], ["Ga", 0.5, 0.75, 0.1922], ["In", 0.75, 0.5, 0.1922], ["As", 0.1151, 0.125, 0.1441], ["As", 0.385, 0.375, 0.1441], ["As", 0.1151, 0.625, 0.1441], ["As", 0.385, 0.875, 0.1441], ["As", 0.6151, 0.125, 0.1441], ["As", 0.885, 0.375, 0.1441], ["As", 0.6151, 0.625, 0.1441], ["As", 0.885, 0.875, 0.1441], ["Ga", 0.9976, 0.0024, 0.0972], ["In", 0.251, 0.2484, 0.0937], ["Ga", 0.9939, 0.5042, 0.098], ["In", 0.2387, 0.7631, 0.0971], ["Ga", 0.4897, 0.0135, 0.094], ["In", 0.7485, 0.2511, 0.094], ["Ga", 0.4981, 0.4999, 0.0996], ["In", 0.7473, 0.7543, 0.0959], ["As", 0.108, 0.3808, 0.0514], ["As", 0.3674, 0.1234, 0.0367], ["As", 0.1046, 0.8826, 0.0443], ["As", 0.3777, 0.6291, 0.0573], ["As", 0.6015, 0.3772, 0.0492], ["As", 0.8892, 0.1228, 0.048], ["As", 0.6159, 0.8947, 0.0499], ["As", 0.8748, 0.6175, 0.0498], ["Ga", 0.0108, 0.2466, 0.0017], ["In", 0.194, 0.0177, 0.9842], ["Ga", 0.9743, 0.7577, 0.0034], ["In", 0.2419, 0.5102, 0.0088], ["Ga", 0.4588, 0.2909, 0.9988], ["In", 0.7694, 0.9892, 0.9981], ["Ga", 0.5049, 0.7474, 0.0165], ["In", 0.7084, 0.5208, 0.0006], ["O", 0.3171, 0.6934, 0.7902], ["O", 0.8995, 0.3323, 0.9768], ["O", 0.7198, 0.1189, 0.7282], ["O", 0.7121, 0.4247, 0.9407], ["Nd", 0.4012, 0.8454, 0.5747], ["O", 0.3607, 0.9966, 0.6602], ["O", 0.5056, 0.5301, 0.924], ["Ti", 0.1566, 0.1138, 0.5597], ["O", 0.3244, 0.9842, 0.7498], ["O", 0.4902, 0.2093, 0.5396], ["O", 0.2715, 0.8869, 0.8242], ["O", 0.6755, 0.4844, 0.6665], ["Nd", 0.2782, 0.6373, 0.6642], ["O", 0.2005, 0.5337, 0.7193], ["O", 0.7375, 0.5497, 0.7429], ["Ti", 0.5156, 0.8, 0.6799], ["Ti", 0.4381, 0.0401, 0.7092], ["Ti", 0.8143, 0.5093, 0.6919], ["O", 0.0291, 0.8425, 0.8359], ["O", 0.9127, 0.3685, 0.7963], ["O", 0.8666, 0.8039, 0.6084], ["Ti", 0.5248, 0.3467, 0.5644], ["Ti", 0.9386, 0.0594, 0.8267], ["O", 0.4514, 0.6972, 0.6306], ["O", 0.346, 0.1026, 0.8475], ["O", 0.9614, 0.1616, 0.6995], ["Ti", 0.3534, 0.4716, 0.9191], ["O", 0.6624, 0.8156, 0.5438], ["Ti", 0.1547, 0.9053, 0.8646], ["Ti", 0.4497, 0.3337, 0.6734], ["O", 0.6719, 0.3687, 0.5358], ["Ti", 0.2796, 0.8198, 0.755], ["O", 0.6839, 0.2586, 0.8784], ["Ti", 0.1048, 0.6192, 0.915], ["O", 0.4658, 0.7534, 0.8749], ["O", 0.7037, 0.1121, 0.5144], ["O", 0.0856, 0.0517, 0.847], ["Ti", 0.8588, 0.0474, 0.7323], ["O", 0.8949, 0.387, 0.8807], ["O", 0.3781, 0.861, 0.5004], ["O", 0.6871, 0.2778, 0.7901], ["Ti", 0.8597, 0.072, 0.5544], ["Ti", 0.2171, 0.9787, 0.6368], ["O", 0.8924, 0.3854, 0.7068], ["Nd", 0.0044, 0.8174, 0.6726], ["Ti", 0.708, 0.8458, 0.5964], ["Ti", 0.8718, 0.6497, 0.601], ["O", 0.5121, 0.4025, 0.8532], ["O", 0.8273, 0.5964, 0.9506], ["O", 0.2247, 0.2641, 0.5561], ["O", 0.1927, 0.1545, 0.6254], ["Nd", 0.2017, 0.1871, 0.8887], ["O", 0.1952, 0.974, 0.9175], ["Ti", 0.9652, 0.2863, 0.7446], ["Ti", 0.6052, 0.2094, 0.7461], ["O", 0.3429, 0.4049, 0.7798], ["Ti", 0.5974, 0.3648, 0.9079], ["O", 0.4567, 0.5028, 0.6804], ["O", 0.5474, 0.499, 0.5882], ["O", 0.0337, 0.6433, 0.5999], ["O", 0.4931, 0.1178, 0.7698], ["O", 0.8367, 0.6441, 0.5403], ["O", 0.8493, 0.8365, 0.9768], ["O", 0.1256, 0.0942, 0.5035], ["O", 0.4953, 0.1847, 0.6908], ["Ti", 0.1474, 0.585, 0.5659], ["Ti", 0.4332, 0.4851, 0.8174], ["O", 0.6538, 0.7758, 0.9118], ["O", 0.111, 0.3207, 0.7506], ["O", 0.7379, 0.4914, 0.8344], ["O", 0.8595, 0.4324, 0.4943], ["O", 0.5929, 0.6778, 0.6968], ["Ti", 0.0215, 0.1692, 0.6437], ["O", 0.5429, 0.9336, 0.7113], ["Ti", 0.8827, 0.8146, 0.8262], ["O", 0.2088, 0.8236, 0.6378], ["O", 0.5233, 0.2771, 0.9446], ["O", 0.6155, 0.6643, 0.9853], ["Ti", 0.3966, 0.0203, 0.8055], ["O", 0.8673, 0.9345, 0.6958], ["Ti", 0.7996, 0.7382, 0.9308], ["O", 0.9378, 0.1496, 0.7754], ["O", 0.2489, 0.6957, 0.5487], ["O", 0.2951, 0.3295, 0.6834], ["Ti", 0.7344, 0.6133, 0.8004], ["Ti", 0.5772, 0.5208, 0.7237], ["Ti", 0.7887, 0.3063, 0.5913], ["O", 0.5768, 0.8711, 0.6277], ["O", 0.0628, 0.5642, 0.86], ["O", 0.2231, 0.4809, 0.6039], ["O", 0.0081, 0.0966, 0.5838], ["O", 0.0308, 0.496, 0.941], ["O", 0.1522, 0.7945, 0.7295], ["Ti", 0.5897, 0.85, 0.853], ["Ti", 0.7426, 0.0873, 0.8855], ["O", 0.3618, 0.4052, 0.9802], ["Ti", 0.7628, 0.503, 0.5323], ["O", 0.8547, 0.1779, 0.8505], ["O", 0.0823, 0.3205, 0.6394], ["O", 0.4297, 0.7647, 0.9634], ["O", 0.3097, 0.3481, 0.8968], ["Ti", 0.3237, 0.722, 0.8476], ["O", 0.0764, 0.0032, 0.6601], ["O", 0.1141, 0.1714, 0.9674], ["O", 0.8703, 0.7459, 0.8815], ["O", 0.8579, 0.2333, 0.5443], ["O", 0.1999, 0.7475, 0.8827], ["O", 0.6427, 0.2395, 0.5984], ["O", 0.0444, 0.7215, 0.9521], ["O", 0.1098, 0.3214, 0.8485], ["O", 0.5122, 0.992, 0.5429], ["O", 0.7445, 0.0111, 0.5876], ["O", 0.3459, 0.5637, 0.8603], ["Ti", 0.7782, 0.3268, 0.8328], ["O", 0.6244, 0.9941, 0.8707], ["O", 0.3762, 0.7731, 0.7089], ["O", 0.8898, 0.6223, 0.6654], ["O", 0.493, 0.8997, 0.8118], ["O", 0.6423, 0.5772, 0.5004], ["O", 0.4321, 0.4121, 0.516], ["O", 0.2403, 0.9864, 0.5752], ["O", 0.7528, 0.0785, 0.9423], ["Ti", 0.2377, 0.3995, 0.736], ["O", 0.8479, 0.9722, 0.8656], ["Ti", 0.0114, 0.4254, 0.8422], ["O", 0.8199, 0.4664, 0.5903], ["O", 0.8747, 0.9499, 0.7842], ["Ti", 0.8877, 0.4413, 0.9367], ["Ti", 0.6053, 0.1099, 0.5578], ["Ti", 0.2232, 0.321, 0.6181], ["O", 0.4226, 0.3231, 0.6156], ["O", 0.6988, 0.6744, 0.6121], ["O", 0.5433, 0.5604, 0.7813], ["O", 0.2409, 0.5688, 0.9426], ["O", 0.9109, 0.9742, 0.516], ["O", 0.6922, 0.7631, 0.8223], ["Ti", 0.5789, 0.5902, 0.6312], ["O", 0.8745, 0.6782, 0.7956], ["Ti", 0.526, 0.6877, 0.9303], ["O", 0.5631, 0.361, 0.7248], ["O", 0.8745, 0.2302, 0.6279], ["O", 0.0857, 0.5347, 0.5177]]}, "structure_after_r2scan": {"lattice_angstrom": [[11.782, 0.0, 0.0], [0.0, 11.782, 0.0], [0.0, 0.0, 30.654]], "sites_fractional": [["Ga", 0.0162, 0.0158, 0.474], ["In", 0.3287, 0.2759, 0.4971], ["Ga", 0.9975, 0.4867, 0.4713], ["In", 0.2568, 0.7392, 0.4798], ["Ga", 0.4808, 0.9629, 0.4795], ["In", 0.7608, 0.2546, 0.4776], ["Ga", 0.5224, 0.4962, 0.4745], ["In", 0.7326, 0.7273, 0.4881], ["As", 0.1331, 0.3561, 0.438], ["As", 0.3898, 0.1243, 0.4372], ["As", 0.1147, 0.864, 0.434], ["As", 0.3901, 0.6161, 0.4316], ["As", 0.6217, 0.3653, 0.4265], ["As", 0.8954, 0.1337, 0.4282], ["As", 0.6204, 0.8645, 0.4336], ["As", 0.8884, 0.6364, 0.4331], ["Ga", 0.0112, 0.2572, 0.3834], ["In", 0.2488, 0.0011, 0.3875], ["Ga", 0.9994, 0.7508, 0.3829], ["In", 0.2451, 0.4927, 0.3859], ["Ga", 0.4985, 0.2447, 0.3836], ["In", 0.7512, 0.0007, 0.3866], ["Ga", 0.5008, 0.7491, 0.3843], ["In", 0.7555, 0.5057, 0.3848], ["As", 0.1151, 0.125, 0.3363], ["As", 0.385, 0.375, 0.3363], ["As", 0.1151, 0.625, 0.3363], ["As", 0.385, 0.875, 0.3363], ["As", 0.6151, 0.125, 0.3363], ["As", 0.885, 0.375, 0.3363], ["As", 0.6151, 0.625, 0.3363], ["As", 0.885, 0.875, 0.3363], ["Ga", 0.0, 0.0, 0.2883], ["In", 0.25, 0.25, 0.2883], ["Ga", 0.0, 0.5, 0.2883], ["In", 0.25, 0.75, 0.2883], ["Ga", 0.5, 0.0, 0.2883], ["In", 0.75, 0.25, 0.2883], ["Ga", 0.5, 0.5, 0.2883], ["In", 0.75, 0.75, 0.2883], ["As", 0.1151, 0.375, 0.2402], ["As", 0.385, 0.125, 0.2402], ["As", 0.1151, 0.875, 0.2402], ["As", 0.385, 0.625, 0.2402], ["As", 0.6151, 0.375, 0.2402], ["As", 0.885, 0.125, 0.2402], ["As", 0.6151, 0.875, 0.2402], ["As", 0.885, 0.625, 0.2402], ["Ga", 0.0, 0.25, 0.1922], ["In", 0.25, 0.0, 0.1922], ["Ga", 0.0, 0.75, 0.1922], ["In", 0.25, 0.5, 0.1922], ["Ga", 0.5, 0.25, 0.1922], ["In", 0.75, 0.0, 0.1922], ["Ga", 0.5, 0.75, 0.1922], ["In", 0.75, 0.5, 0.1922], ["As", 0.1151, 0.125, 0.1441], ["As", 0.385, 0.375, 0.1441], ["As", 0.1151, 0.625, 0.1441], ["As", 0.385, 0.875, 0.1441], ["As", 0.6151, 0.125, 0.1441], ["As", 0.885, 0.375, 0.1441], ["As", 0.6151, 0.625, 0.1441], ["As", 0.885, 0.875, 0.1441], ["Ga", 0.9991, 0.0005, 0.0965], ["In", 0.252, 0.2471, 0.0935], ["Ga", 0.9949, 0.5026, 0.0975], ["In", 0.2408, 0.7608, 0.0967], ["Ga", 0.4917, 0.0106, 0.0937], ["In", 0.7497, 0.2497, 0.0939], ["Ga", 0.4988, 0.4988, 0.099], ["In", 0.7487, 0.7528, 0.0956], ["As", 0.1087, 0.3782, 0.0502], ["As", 0.3687, 0.1201, 0.0363], ["As", 0.1059, 0.8793, 0.0432], ["As", 0.3793, 0.6272, 0.0558], ["As", 0.6016, 0.3743, 0.0487], ["As", 0.8911, 0.1218, 0.0471], ["As", 0.6173, 0.8918, 0.0482], ["As", 0.8752, 0.6151, 0.0488], ["Ga", 0.0153, 0.2423, 0.0001], ["In", 0.1984, 0.0148, 0.9838], ["Ga", 0.9759, 0.753, 0.0019], ["In", 0.2434, 0.5081, 0.0076], ["Ga", 0.4595, 0.2872, 0.9987], ["In", 0.7729, 0.986, 0.9972], ["Ga", 0.5065, 0.7444, 0.0143], ["In", 0.7103, 0.5171, 1.0], ["O", 0.3098, 0.6923, 0.7883], ["O", 0.9021, 0.3249, 0.9746], ["O", 0.7206, 0.1183, 0.726], ["O", 0.7118, 0.4188, 0.94], ["Nd", 0.3982, 0.8405, 0.5726], ["O", 0.3654, 0.9858, 0.6607], ["O", 0.5055, 0.5223, 0.9218], ["Ti", 0.1716, 0.1114, 0.559], ["O", 0.3249, 0.9811, 0.7494], ["O", 0.4717, 0.2103, 0.5417], ["O", 0.2708, 0.8862, 0.8226], ["O", 0.6785, 0.4897, 0.6661], ["Nd", 0.2825, 0.6327, 0.661], ["O", 0.2051, 0.5363, 0.7172], ["O", 0.7344, 0.5551, 0.7425], ["Ti", 0.5094, 0.8001, 0.6784], ["Ti", 0.4407, 0.0355, 0.71], ["Ti", 0.8151, 0.5164, 0.692], ["O", 0.0301, 0.8424, 0.8344], ["O", 0.912, 0.362, 0.7958], ["O", 0.8657, 0.8173, 0.605], ["Ti", 0.5267, 0.3453, 0.5648], ["Ti", 0.9395, 0.0537, 0.8243], ["O", 0.4505, 0.6932, 0.6274], ["O", 0.3429, 0.0989, 0.8472], ["O", 0.9584, 0.1661, 0.6968], ["Ti", 0.353, 0.4607, 0.9187], ["O", 0.6589, 0.8089, 0.5421], ["Ti", 0.1574, 0.9034, 0.8639], ["Ti", 0.4474, 0.3319, 0.6734], ["O", 0.6723, 0.3583, 0.5338], ["Ti", 0.2749, 0.8176, 0.7537], ["O", 0.6841, 0.2519, 0.8776], ["Ti", 0.1047, 0.6124, 0.9133], ["O", 0.4647, 0.746, 0.8731], ["O", 0.6581, 0.1166, 0.5006], ["O", 0.0851, 0.0488, 0.8473], ["Ti", 0.8605, 0.0441, 0.7307], ["O", 0.8917, 0.3786, 0.8796], ["O", 0.3796, 0.853, 0.4982], ["O", 0.6852, 0.2751, 0.7885], ["Ti", 0.8742, 0.067, 0.5626], ["Ti", 0.2236, 0.975, 0.6367], ["O", 0.8898, 0.3894, 0.7057], ["Nd", 0.0133, 0.8166, 0.6703], ["Ti", 0.7002, 0.8503, 0.5939], ["Ti", 0.8722, 0.6653, 0.6009], ["O", 0.5117, 0.3901, 0.852], ["O", 0.8279, 0.5916, 0.949], ["O", 0.2284, 0.2649, 0.5561], ["O", 0.2025, 0.1527, 0.626], ["Nd", 0.1988, 0.1786, 0.889], ["O", 0.1996, 0.9727, 0.9164], ["Ti", 0.9615, 0.2861, 0.7433], ["Ti", 0.6058, 0.2062, 0.7447], ["O", 0.3428, 0.3952, 0.7769], ["Ti", 0.5969, 0.3589, 0.9075], ["O", 0.4553, 0.5014, 0.6793], ["O", 0.5573, 0.4948, 0.588], ["O", 0.0355, 0.6564, 0.6003], ["O", 0.4959, 0.1106, 0.7692], ["O", 0.8356, 0.6342, 0.5428], ["O", 0.8508, 0.8321, 0.9754], ["O", 0.1337, 0.088, 0.5038], ["O", 0.4901, 0.1812, 0.6909], ["Ti", 0.145, 0.588, 0.5662], ["Ti", 0.4318, 0.4723, 0.8165], ["O", 0.653, 0.7684, 0.9097], ["O", 0.1064, 0.3238, 0.7474], ["O", 0.737, 0.4848, 0.8334], ["O", 0.8616, 0.4227, 0.4939], ["O", 0.5863, 0.677, 0.6951], ["Ti", 0.0277, 0.1613, 0.6431], ["O", 0.5463, 0.9287, 0.7104], ["Ti", 0.884, 0.8136, 0.8271], ["O", 0.2094, 0.819, 0.6363], ["O", 0.5218, 0.2721, 0.9438], ["O", 0.6165, 0.6599, 0.983], ["Ti", 0.3958, 0.0162, 0.8056], ["O", 0.8766, 0.9366, 0.6924], ["Ti", 0.7982, 0.7337, 0.9305], ["O", 0.946, 0.143, 0.7726], ["O", 0.2498, 0.694, 0.548], ["O", 0.2911, 0.3303, 0.682], ["Ti", 0.7392, 0.6118, 0.8007], ["Ti", 0.5752, 0.519, 0.7228], ["Ti", 0.7835, 0.288, 0.5892], ["O", 0.5684, 0.8707, 0.6247], ["O", 0.0683, 0.5563, 0.8573], ["O", 0.2197, 0.4844, 0.6049], ["O", 0.0281, 0.0851, 0.5834], ["O", 0.03, 0.4894, 0.938], ["O", 0.1457, 0.7975, 0.7282], ["Ti", 0.5879, 0.8446, 0.8522], ["Ti", 0.7421, 0.0815, 0.8834], ["O", 0.3605, 0.399, 0.979], ["Ti", 0.7666, 0.4898, 0.5327], ["O", 0.8514, 0.1696, 0.8468], ["O", 0.0776, 0.3134, 0.6348], ["O", 0.4295, 0.7588, 0.9613], ["O", 0.3067, 0.3397, 0.8951], ["Ti", 0.3223, 0.7131, 0.8462], ["O", 0.0838, 0.0022, 0.6611], ["O", 0.117, 0.1669, 0.9645], ["O", 0.8719, 0.7417, 0.8814], ["O", 0.8413, 0.2085, 0.5396], ["O", 0.1994, 0.7432, 0.8806], ["O", 0.6363, 0.2347, 0.5963], ["O", 0.0474, 0.7153, 0.9511], ["O", 0.107, 0.31, 0.8482], ["O", 0.505, 0.9863, 0.5407], ["O", 0.7324, 0.0117, 0.581], ["O", 0.3462, 0.5555, 0.8575], ["Ti", 0.7752, 0.3229, 0.8323], ["O", 0.6217, 0.9888, 0.8704], ["O", 0.3707, 0.77, 0.7068], ["O", 0.8906, 0.6306, 0.6647], ["O", 0.4913, 0.8939, 0.8108], ["O", 0.6471, 0.5696, 0.5002], ["O", 0.4383, 0.4136, 0.5159], ["O", 0.2545, 0.9833, 0.5755], ["O", 0.7612, 0.071, 0.9396], ["Ti", 0.2353, 0.4006, 0.7342], ["O", 0.8449, 0.9638, 0.8619], ["Ti", 0.0114, 0.4169, 0.8426], ["O", 0.82, 0.4404, 0.5892], ["O", 0.8744, 0.9463, 0.7816], ["Ti", 0.8858, 0.4347, 0.9356], ["Ti", 0.5976, 0.1054, 0.5514], ["Ti", 0.223, 0.3192, 0.6174], ["O", 0.4219, 0.3259, 0.6159], ["O", 0.7013, 0.6796, 0.6127], ["O", 0.5347, 0.551, 0.7796], ["O", 0.2413, 0.562, 0.9402], ["O", 0.9118, 0.9815, 0.5176], ["O", 0.6905, 0.7581, 0.8208], ["Ti", 0.5816, 0.5918, 0.6305], ["O", 0.8772, 0.6739, 0.7964], ["Ti", 0.5257, 0.6804, 0.9289], ["O", 0.5666, 0.3584, 0.7215], ["O", 0.8735, 0.1906, 0.6198], ["O", 0.0818, 0.5336, 0.519]]}, "definitions": "The barrier for holes is the channel's valence edge less the insulator's, and that for electrons is the insulator's conduction edge less the channel's. By our own rule, the glass's valence edge passes over one filled level for every 20 anions, which in oxides usually puts it 0.2 to 0.7 eV under the highest, and with nitrogen can put it further. Its conduction edge passes over up to as many empty levels that are spread over fewer than ten atoms.", "run_times": ["r²SCAN and HSE06 on the channel's crystal in our DFT code (8 atoms): 279 s on 16 vCPUs (AMD EPYC).", "melt, quench and vibrations of the glass with PET-MAD, 6 runs (103 atoms): 1,060 to 2,554 s each on 4 vCPUs (AMD EPYC, Intel Xeon).", "r²SCAN relaxation of the glass in our DFT code, 6 runs (103 atoms): 298 to 1,208 s each on 16 vCPUs (AMD EPYC, Intel Xeon).", "levels of the glass in our DFT code, once with HSE06 and twice with dielectric-dependent PBE0, 6 runs (103 atoms): 319 to 712 s each on 16 vCPUs (AMD EPYC, Intel Xeon).", "melt and quench of the insulator on the channel with PET-MAD, 10 runs (230 atoms): 731 to 1,534 s each on 16 vCPUs (AMD EPYC, Intel Xeon).", "r²SCAN relaxation of the stack in our DFT code, 10 runs (230 atoms): 352 to 694 s each on 16 vCPUs (Intel Xeon)."]}